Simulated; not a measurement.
{"formula": "CaCoCmO4", "space_group": "I4mm", "property": "band gap", "method": {"name": "HSE06, without phonons or spin–orbit coupling, but for the values that name the coupling", "program": "dft", "known_error": "We have no test on such magnets, and in our tests on four magnetic dioxides of actinides HSE06 missed the measured gap by 0.3 eV on average."}, "notes": ["Whether the gap is direct is judged in the zone of the magnetic cell, which is twice as large as the crystal's primitive cell and folds its bands.", "If this gap lies between the filled and the empty d levels of Co, HSE06 may overstate it, since in pyrite it sets such levels over 1 eV farther apart than GW does (Zhang and Jiang, 2021, Front. Chem. 9, 747972).", "That is with the moments along c, and is only an estimate, since a magnet's band edges may be other states in the two methods.", "The remaining notes are on the crystal's structure and ground state.", "Nearly all the compounds of Cm from which the hull is built are copies of like elements' compounds, so a missing competing phase is likelier than usual.", "r²SCAN+U can choose the wrong magnetic order, or give one to a crystal that really has none."], "caution": "The crystal's structure or ground state is in some doubt; see the notes after the results.", "values": {"band_gap_eV": 2.72, "gap_type": "direct", "least_direct_gap_eV": 2.72, "band_gap_with_spin_orbit_eV": 2.34, "sizes_of_the_largest_moments_within_atomic_spheres_μB": {"Cm": 6.35}}, "structure": {"cell": {"a": 3.724, "c": 11.863}, "sites": [["Ca", "2a", 0, 0, 0], ["Co", "2a", 0, 0, 0.3654], ["Cm", "2a", 0, 0, 0.7197], ["O", "2a", 0, 0, 0.1939], ["O", "2a", 0, 0, 0.5277], ["O", "4b", 0, 0.5, 0.3563]], "relaxed_in": "r²SCAN+U (U = 2.3 eV on Co)", "starting_structure": "a guess, made by putting other elements into another crystal's structure, with its cell estimated from like compounds, by learned potentials and a fit to DFT's volumes"}, "ground_state": {"method": "r²SCAN+U", "program": "dft", "energy_above_hull_meV_per_atom": 33, "band_gap_eV": 1.47, "band_gap_with_spin_orbit_eV": 1.09, "magnetic_order": "antiferromagnetic"}, "notes_on_the_results": {"notes": ["The gap with spin–orbit coupling is HSE06's, less the 0.38 eV that the coupling takes from the gap in r²SCAN+U on this structure.", "The remaining notes are on the crystal's structure and ground state.", "One compound that might be among its lowest competing phases, Co₃Cm₄O₁₀ (structure by analogy, space group P2_1/c, with 68 atoms in its primitive cell), went uncalculated, so the energy above the hull may be too low."]}, "run_times": {"this_property": ["HSE06 single point with band energies (14 atoms, 48 k-points, bands at 5 k-points, spin-polarised): 6.2 min on 16 vCPUs (Intel Xeon)."]}}